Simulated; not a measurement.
{"formula": "CsRb2SbSe4", "space_group": "I-4", "property": "refractive index and optical absorption", "method": {"name": "r²SCAN+rVV10 by independent particles, moved to HSE06's gap, without excitons, local fields, phonons or spin–orbit coupling", "program": "dft", "known_error": "In our tests on 54 crystals with direct gaps over 1.2 eV, it missed the refractive index measured below the gap by 3% on average, while Abbe numbers were about a quarter too high, and absorption near the edge was often only half the measured."}, "notes": ["If p, d or f levels of Sb form a band edge, spin–orbit coupling mixes them, which can brighten a weak or forbidden transition, though not one that parity forbids.", "The onsets share the error of HSE06's gap. In our tests on 150 semiconductors to which it gave 1 to 4 eV, HSE06 missed the measured gap by 0.3 eV on average, and was up to about 1 eV too narrow in ionic ones.", "Coordinates of k are in the reciprocal axes of the conventional cell.", "The remaining notes are on the crystal's structure and ground state.", "The gap in r²SCAN+rVV10 is typically 20 to 30% too narrow, by our tests."], "caution": "Some of these results are doubtful; see the notes after them.", "values": {"refractive_index_at_long_wavelengths": 1.98, "electronic_permittivity": 3.9, "refractive_index_at_589_nm": 2.09, "refractive_index_at_589_nm_by_polarisation": {"across c": 2.1, "along c": 2.07}, "birefringence_at_long_wavelengths": 0.034, "birefringence_at_589_nm": 0.033, "abbe_number": null, "onset_of_direct_absorption_at_1_per_μm_eV": 3.01, "onset_above_band_gap_eV": 0.35, "onset_of_direct_absorption_at_10_per_μm_eV": 3.16, "direct_absorption_at_589_nm_per_μm": 0, "efficiency_of_an_ideal_solar_cell_0.5_μm_thick_by_direct_absorption_percent": 4.6}, "structure": {"cell": {"a": 8.912, "c": 8.427}, "sites": [["Cs", "2a", 0, 0, 0], ["Rb", "2b", 0, 0, 0.5], ["Rb", "2c", 0, 0.5, 0.25], ["Sb", "2d", 0, 0.5, 0.75], ["Se", "8g", 0.1551, 0.3281, 0.586]], "relaxed_in": "r²SCAN+rVV10", "starting_structure": "a calculated one from the Alexandria database"}, "ground_state": {"method": "r²SCAN+rVV10", "program": "dft", "energy_above_hull_meV_per_atom": 106, "magnetic_order": "none"}, "notes_on_the_results": {"notes": ["Every transition is moved up by 0.68 eV, which makes the least direct gap 2.66 eV, as in HSE06. That is also its band gap.", "The transition across r²SCAN+rVV10's least direct gap, at the zone-boundary point k = (1, 0, 0), is weak: its Kane energy 2|p|²/m is 0.04 eV, as a mean over polarisations (0.06 across c and 0.00 along c). That is summed over the 2 transitions within about 0.03 eV of the lowest. The first transition at that point whose mean Kane energy is 1 eV or more lies 1.93 eV higher.", "Direct absorption that is under 1 per μm, but can still matter in a thick piece, begins at the least direct gap of 2.66 eV.", "Up to 10 eV, the mean ε₂, smoothed by 0.1 eV, has peaks of 3.9 at 3.6 eV, 8.5 at 6.1 eV and 4.9 at 7.8 eV.", "The mean index rises by 0.1144 from 656 to 486 nm, for an Abbe number of 9.5, which doesn't count, since the crystal absorbs at or near those wavelengths.", "Sunlight (AM1.5G) offers 4.4 mA/cm² above the band gap of 2.66 eV, of which a film 500 nm thick on a mirror, with no reflection at its front, absorbs 2.2. With only the radiative loss of a perfect absorber with that gap, a film's efficiency would be 4.6%.", "Spin–orbit coupling, which is left out, narrows the least direct gap by 0.05 eV, and may move the onsets by as much."]}, "run_times": {"this_property": ["HSE06 single point with band energies (8 atoms, 3×3×3 k-mesh, bands at 4 k-points): 17 s on 16 vCPUs (Intel Xeon).", "r²SCAN+rVV10 single point with independent-particle optics (8 atoms, 4×4×4 k-mesh, 109 bands, k·p interpolation between the k-points): 89 s on 4 vCPUs (Intel Xeon).", "r²SCAN+rVV10 single point with independent-particle optics (8 atoms, 4×4×4 k-mesh, 1 k-point for the optics, 19 empty bands): 42 s on 4 vCPUs (Intel Xeon).", "Together these used 13 vCPU-minutes."]}}